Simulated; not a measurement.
{"formula": "BaMn6O12", "space_group": "C2/m", "property": "electric field gradients and quadrupole couplings", "method": {"name": "r²SCAN+U (U = 1.7 eV on Mn)", "program": "dft", "known_error": "In our tests on 74 crystals, none a known magnet or with a U, 83 quadrupole couplings lay typically 10% from the measured ones, but small ones can be far off, and in four salts with nearly degenerate d orbitals Fe's Mössbauer splittings were mostly 1.6 to 3 times too large."}, "notes": ["The gradients are for atoms at rest. Vzz is the tensor's principal value of largest size. A coupling is the size of eQVzz/h, for the isotope's tabulated quadrupole moment Q (Stone, IAEA, INDC(NDS)-0833, 2021). A site's number counts its element's sites in the structure's order.", "The remaining notes are on the crystal's structure and ground state.", "In our tests on oxides, the gap in r²SCAN with a U missed measured ones by 0.5 eV on average, and was about as often too wide as too narrow.", "r²SCAN+U can choose the wrong magnetic order, or give one to a crystal that really has none."], "caution": "Some of these results are doubtful; see the notes after them.", "values": {"sites": {"Ba": {"Vzz_1e21_V_per_m2": 15.8, "asymmetry": 0.08, "isotope": "137Ba", "quadrupole_coupling_size_MHz": 90.4, "highest_NQR_line_MHz": 45.2}, "Mn1": {"Vzz_1e21_V_per_m2": -6.91, "asymmetry": 0.73, "Vzz_axis": "towards a neighbouring O", "isotope": "55Mn", "quadrupole_coupling_size_MHz": 55.2, "highest_NQR_line_MHz": 15.3}, "Mn2": {"Vzz_1e21_V_per_m2": -6.61, "asymmetry": 0.52, "Vzz_axis": "towards a neighbouring O", "isotope": "55Mn", "quadrupole_coupling_size_MHz": 52.7, "highest_NQR_line_MHz": 15.1}, "Mn3": {"Vzz_1e21_V_per_m2": -2.13, "asymmetry": 0.58, "isotope": "55Mn", "quadrupole_coupling_size_MHz": 17.0, "highest_NQR_line_MHz": 4.83}, "Mn4": {"Vzz_1e21_V_per_m2": -2.45, "asymmetry": 0.1, "Vzz_axis": "towards a neighbouring O", "isotope": "55Mn", "quadrupole_coupling_size_MHz": 19.6, "highest_NQR_line_MHz": 5.85}, "O1": {"Vzz_1e21_V_per_m2": -10.5, "asymmetry": 0.05, "isotope": "17O", "quadrupole_coupling_size_MHz": 6.53, "highest_NQR_line_MHz": 1.96}, "O2": {"Vzz_1e21_V_per_m2": -6.96, "asymmetry": 0.35, "isotope": "17O", "quadrupole_coupling_size_MHz": 4.31, "highest_NQR_line_MHz": 1.26}, "O3": {"Vzz_1e21_V_per_m2": -6.51, "asymmetry": 0.37, "isotope": "17O", "quadrupole_coupling_size_MHz": 4.03, "highest_NQR_line_MHz": 1.18}, "O4": {"Vzz_1e21_V_per_m2": -8.32, "asymmetry": 0.19, "isotope": "17O", "quadrupole_coupling_size_MHz": 5.15, "highest_NQR_line_MHz": 1.53}, "O5": {"Vzz_1e21_V_per_m2": -7.93, "asymmetry": 0.46, "isotope": "17O", "quadrupole_coupling_size_MHz": 4.91, "highest_NQR_line_MHz": 1.42}, "O6": {"Vzz_1e21_V_per_m2": -9.19, "asymmetry": 0.53, "isotope": "17O", "quadrupole_coupling_size_MHz": 5.69, "highest_NQR_line_MHz": 1.63}, "O7": {"Vzz_1e21_V_per_m2": 3.23, "asymmetry": 0.9, "isotope": "17O", "quadrupole_coupling_size_MHz": 2.0, "highest_NQR_line_MHz": 0.537}, "O8": {"Vzz_1e21_V_per_m2": -3.05, "asymmetry": 0.67, "isotope": "17O", "quadrupole_coupling_size_MHz": 1.89, "highest_NQR_line_MHz": 0.528}}}, "structure": {"cell": {"a": 13.861, "b": 8.612, "c": 9.688, "beta": 132.92}, "sites": [["Ba", "4g", 0, 0.2198, 0], ["Mn", "4i", 0.157, 0, 0.8126], ["Mn", "4i", 0.3529, 0, 0.5163], ["Mn", "8j", 0.1447, 0.1649, 0.4717], ["Mn", "8j", 0.1676, 0.336, 0.8193], ["O", "4i", 0.1425, 0, 0.5921], ["O", "4i", 0.1399, 0, 0.3346], ["O", "4i", 0.206, 0, 0.0759], ["O", "4i", 0.4468, 0, 0.2715], ["O", "8j", 0.0416, 0.1756, 0.7287], ["O", "8j", 0.1529, 0.326, 0.6124], ["O", "8j", 0.1654, 0.3369, 0.3623], ["O", "8j", 0.2096, 0.3359, 0.0563]], "relaxed_in": "r²SCAN+U (U = 1.7 eV on Mn)", "starting_structure": "a calculated one from the Materials Project"}, "ground_state": {"method": "r²SCAN+U", "program": "dft", "energy_above_hull_meV_per_atom": 0, "magnetic_order": "antiferromagnetic"}, "notes_on_the_results": {"notes": ["By Löwdin's projections, Mn1's d orbitals hold 5.00 electrons, and dxy + dx²−y² − (dxz + dyz)/2 − dz² is −0.39, with z along the axis of Vzz; Mn2's d orbitals hold 5.02 electrons, and dxy + dx²−y² − (dxz + dyz)/2 − dz² is −0.43, with z along the axis of Vzz; Mn4's d orbitals hold 4.99 electrons, and dxy + dx²−y² − (dxz + dyz)/2 − dz² is −0.02, with z along the axis of Vzz. These counts move charge from anions to cations, so they compare only between sites with like neighbours, and to about 0.03 electron. A positive imbalance makes Vzz more positive, but uneven p orbitals, which aren't counted, often outweigh it.", "The gradients are those of the magnetic state, whose order, uneven filling of the orbitals or slight distortion can give a site a gradient or an asymmetry that the structure's symmetry forbids. Where it makes a site's atoms differ, the largest is given. Vzz runs from −2.13 to −1.67 at Mn3, from −2.45 to −1.92 at Mn4, from −7.93 to −7.64 at O5 and from −2.96 to +3.23 at O7. An NQR line leaves out the hyperfine field of that order, which would split it.", "Where the asymmetry is near 1, Vzz's sign and axis say little.", "The remaining notes are on the crystal's structure and ground state.", "In its magnetic order, a distortion shifts atoms by up to 0.02 Å, which is averaged out in the structure that is given.", "The electrons with a U may settle in several states, and this is the lowest that a search found in this cell."]}, "run_times": {"this_property": ["r²SCAN+U single point with electric field gradients (76 atoms, 48 k-points, spin-polarised): 5.8 min on 16 vCPUs (AMD EPYC).", "r²SCAN+U single point (76 atoms, 48 k-points, spin-polarised): 6.8 min on 16 vCPUs (AMD EPYC).", "Together these used 3.4 vCPU-hours."]}}